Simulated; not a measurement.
{"formula": "C2H7GdO8S", "space_group": "P-1", "property": "magnetic ground state among collinear orders", "method": {"name": "r²SCAN+rVV10", "program": "dft", "known_error": "On compounds whose moments are Gd's in our tests, it told rightly whether a magnet has a net moment or is an antiferromagnet in 74 of 88, and gave a net moment to 14 of the 68 antiferromagnets. Its competing phases and elements may have used one too. Put on one zero, their energies agreed within 0.13 meV per atom in nine of ten, but about one magnetic run in fifty ended in another state."}, "notes": ["The moments are spins alone, and a site's is that within a sphere whose radius is about 0.4 of its atom's shortest bond.", "The gap in r²SCAN+rVV10 is typically 20 to 30% too narrow, by our tests."], "caution": "Some of these results are doubtful; see the notes after them.", "values": {"magnetic_order": "ferromagnetic", "kind_of_order_is_decided_in_this_method": false, "net_moment_μB_per_formula_unit": 7.0, "magnetisation_T": 0.47, "site_moments_μB": {"Gd": 6.89}, "list_of_orders": [{"order": "parallel spins", "energy_meV_per_magnetic_atom": 0}, {"order": "spins opposed in none of the Gd–Gd pairs at 4.12 Å, none at 5.70 Å and all at 6.22 Å", "energy_meV_per_magnetic_atom": 0.0}, {"order": "spins opposed in none of the Gd–Gd pairs at 4.12 Å, all at 5.70 Å and all at 6.22 Å", "energy_meV_per_magnetic_atom": 0.0}, {"order": "spins opposed in none of the Gd–Gd pairs at 4.12 Å, all at 5.70 Å and none at 6.22 Å", "energy_meV_per_magnetic_atom": 0.0}, {"order": "spins opposed in all of the Gd–Gd pairs at 4.12 Å, all at 5.70 Å and all at 6.22 Å", "energy_meV_per_magnetic_atom": 0.1}]}, "structure": {"cell": {"a": 6.693, "b": 6.812, "c": 8.557, "alpha": 111.68, "beta": 89.84, "gamma": 107.18}, "sites": [["Gd", "2i", 0.1185, 0.3524, 0.1323], ["H", "2i", 0.0724, 0.9794, 0.7109], ["H", "2i", 0.1155, 0.2038, 0.4268], ["H", "2i", 0.1759, 0.6812, 0.5069], ["H", "2i", 0.4036, 0.6842, 0.4486], ["H", "2i", 0.485, 0.1864, 0.2804], ["H", "2i", 0.4139, 1.0285, 0.8381], ["H", "2i", 0.4531, 0.9486, 0.3354], ["C", "2i", 0.2614, 0.8852, 0.1147], ["C", "2i", 0.4574, 0.0085, 0.2336], ["O", "2i", 0.0032, 0.1811, 0.3411], ["O", "2i", 0.1624, 0.5278, 0.7368], ["O", "2i", 0.1722, 0.6804, 0.0809], ["O", "2i", 0.1811, 0.9801, 0.0401], ["O", "2i", 0.21, 0.2594, 0.8457], ["O", "2i", 0.2524, 0.6254, 0.4119], ["O", "2i", 0.3166, 0.2498, 0.5743], ["O", "2i", 0.4885, 0.4487, 0.1681], ["S", "2i", 0.3005, 0.3986, 0.7473]], "relaxed_in": "r²SCAN+rVV10", "starting_structure": "a measured one from the Crystallography Open Database"}, "ground_state": {"method": "r²SCAN+rVV10", "program": "dft", "energy_above_hull_meV_per_atom": 31}, "notes_on_the_results": {"notes": ["By their coarse meshes of k-points, the list's energies can be several meV off.", "The lowest orders that were compared lie within 1 meV per magnetic atom of each other, so in this method the crystal would order only below about 10 K, if at all, unless other pairs of spins couple more strongly.", "The magnetic order is undecided, since the lowest states are too close to rank with confidence. One of them has opposed spins and no net moment, and the values are for another.", "This is the lowest state found from 16 collinear starts. The list's distances and energies, per Gd, are from rougher runs with fewer k-points, on the structure relaxed from parallel spins. With the full k-points, and relaxed only where that promised a gain, the best other state lies within 0.1 meV per Gd of it. In the rougher runs, an opposed order at +0.1 meV per Gd has a gap in r²SCAN+rVV10 that is 0.07 eV wider than parallel spins'. The list leaves out further states, from +0.1 up."]}}